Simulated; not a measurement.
{"material": "amorphous La₀.₆Al₀.₄O₁.₅ on GaAs", "family": "amorphous insulators on silicon, germanium and other cubic channels", "design": {"channel": "GaAs", "host": "La", "guest": "Al", "share": 0.4, "nitrogen": 0}, "what": "one periodic stack of amorphous La₀.₆Al₀.₄O₁.₅ and GaAs(001), with two interfaces", "formula": "Al20Ga48La30As40O87", "method": "A stack is periodic, with two abrupt interfaces on GaAs(001), and has no native oxide, interlayer, hydrogen or fixed charge. Both of the channel's faces end in Ga. The insulator has just enough extra anions to take the electrons of the faces' cut bonds. The insulator was melted and quenched between the faces by the learned potential PET-MAD, with every mass set to 25 u, under restraints that keep the channel whole, its back bonds free of anions, the anions apart and the film unpolarised. Then r²SCAN relaxed it for up to about eight steps at one k-point, with the channel's inner planes held, and lined up the two sides by the potentials at their atoms. The insulator's edges are medians over 6 cells of the glass alone, which PET-MAD quenched and r²SCAN relaxed. They are from PBE0 with 1/ε∞ of exact exchange, in one snapshot of PET-MAD's zero-point and 300 K vibrations. The channel's edges are HSE06's at r²SCAN's lattice, with the valence edge raised as spin–orbit coupling raises r²SCAN's. The code is our DFT code, but for the channel's lattice and spin–orbit shift and the glass's ε∞, which are VASP's.", "check_against_measurements": {"summary": "This method failed its check, against internal photoemission from one group on 12 channels and photoemission from seven groups on silicon. Between channels, a change in the insulator's conduction edge over the channel's valence edge was 0.68 eV off (root mean square), where 0.5 was allowed and predicting no change gives 0.70. A change of insulator was 0.69 eV off for electrons, against 0.64, and 0.87 for holes, against 0.92. Without silica, both were about twice as far off as predicting no change. Against internal photoemission, the conduction edges of insulators other than silica lay 0.5 eV too low on silicon, on average, and 0.5 eV too high on germanium. Barriers for holes were 0.7 eV too high on average, and Al₂O₃'s and HfO₂'s on silicon 0.9 to 2.3 eV too high. Nine of the alloy channels weren't compared, SiGe among them. The channel's gap, which the barrier for electrons subtracts, is unchecked, as are the density, the permittivity and the bonds.", "properties": {}}, "caveats": ["The potential feels no long-range field, and it sets where the ions near the interface end up, and so the interface's dipole. Melting eight pairs again in r²SCAN moved their mean barriers by up to 0.7 eV, and the standard errors leave that out.", "A stack has a gap if r²SCAN gives it over 0.3 eV at its one k-point. The others are averaged in, and the mean is unsound if they are the majority.", "By our own rule, a cell is partly crystallised if its cations' strongest Bragg peak is over half a perfect crystal's. Glassy ones have 0.15 to 0.4 of it, and some lie between.", "The hybrid's gaps of these glasses can miss those of real films by about 2 eV either way. Silica's is 9.9 eV against a measured 8.9 (Afanas'ev and Stesmans, 2000)."], "against_photoemission": "This very pair wasn't compared. In the check's AlLaO₃ on GaAs, the insulator's conduction edge over the channel's valence edge is 0.48 eV above one group's measured value, and the barrier for holes is 0.13 eV below what follows from that group's gap of the insulator. This design may miss by another amount.", "this_stack": {"electron_barrier_ev": 2.353, "hole_barrier_ev": 2.383, "r2scan_gap_at_one_k_point_ev": 1.557}, "mean_of_all_stacks": {"electron_barrier_ev": 2.016, "hole_barrier_ev": 2.72, "percent_with_a_gap": 100.0}, "partly_crystallised": false, "strongest_bragg_peak_of_the_cations": 0.19, "mean_atom_of_the_channel_faces": {"bonds_to_insulator_anions": 2.0, "bonds_to_insulator_cations": 0.062, "bonds_along_the_face": 0.0, "share_with_under_four_bonds": 0.125}, "largest_force_left_ev_angstrom": 0.108, "quench_ps": 13.8, "structure_from_learned_potential": {"lattice_angstrom": [[11.336, 0.0, 0.0], [0.0, 11.336, 0.0], [0.0, 0.0, 32.428]], "sites_fractional": [["Ga", 0.0133, 0.0433, 0.4339], ["Ga", 0.2356, 0.241, 0.453], ["Ga", 0.058, 0.5119, 0.4228], ["Ga", 0.2996, 0.7851, 0.4364], ["Ga", 0.5042, 0.0029, 0.4402], ["Ga", 0.7322, 0.2042, 0.4447], ["Ga", 0.4746, 0.44, 0.4532], ["Ga", 0.7637, 0.7614, 0.4309], ["As", 0.1456, 0.3565, 0.3885], ["As", 0.3691, 0.13, 0.4008], ["As", 0.1348, 0.8883, 0.3982], ["As", 0.387, 0.622, 0.3949], ["As", 0.6231, 0.3647, 0.4033], ["As", 0.8678, 0.1312, 0.3905], ["As", 0.6233, 0.8746, 0.3922], ["As", 0.8878, 0.6214, 0.3947], ["Ga", 0.999, 0.2526, 0.3479], ["Ga", 0.254, 0.0047, 0.3511], ["Ga", 0.0103, 0.7601, 0.3507], ["Ga", 0.2581, 0.5094, 0.3489], ["Ga", 0.4977, 0.2515, 0.3534], ["Ga", 0.7501, 0.9993, 0.3483], ["Ga", 0.4963, 0.7452, 0.3486], ["Ga", 0.7451, 0.4939, 0.3525], ["As", 0.125, 0.125, 0.3059], ["As", 0.375, 0.375, 0.3059], ["As", 0.125, 0.625, 0.3059], ["As", 0.375, 0.875, 0.3059], ["As", 0.625, 0.125, 0.3059], ["As", 0.875, 0.375, 0.3059], ["As", 0.625, 0.625, 0.3059], ["As", 0.875, 0.875, 0.3059], ["Ga", 0.0, 0.0, 0.2622], ["Ga", 0.25, 0.25, 0.2622], ["Ga", 0.0, 0.5, 0.2622], ["Ga", 0.25, 0.75, 0.2622], ["Ga", 0.5, 0.0, 0.2622], ["Ga", 0.75, 0.25, 0.2622], ["Ga", 0.5, 0.5, 0.2622], ["Ga", 0.75, 0.75, 0.2622], ["As", 0.125, 0.375, 0.2185], ["As", 0.375, 0.125, 0.2185], ["As", 0.125, 0.875, 0.2185], ["As", 0.375, 0.625, 0.2185], ["As", 0.625, 0.375, 0.2185], ["As", 0.875, 0.125, 0.2185], ["As", 0.625, 0.875, 0.2185], ["As", 0.875, 0.625, 0.2185], ["Ga", 0.0, 0.25, 0.1748], ["Ga", 0.25, 0.0, 0.1748], ["Ga", 0.0, 0.75, 0.1748], ["Ga", 0.25, 0.5, 0.1748], ["Ga", 0.5, 0.25, 0.1748], ["Ga", 0.75, 0.0, 0.1748], ["Ga", 0.5, 0.75, 0.1748], ["Ga", 0.75, 0.5, 0.1748], ["As", 0.125, 0.125, 0.1311], ["As", 0.375, 0.375, 0.1311], ["As", 0.125, 0.625, 0.1311], ["As", 0.375, 0.875, 0.1311], ["As", 0.625, 0.125, 0.1311], ["As", 0.875, 0.375, 0.1311], ["As", 0.625, 0.625, 0.1311], ["As", 0.875, 0.875, 0.1311], ["Ga", 0.9982, 0.0036, 0.0872], ["Ga", 0.2489, 0.2504, 0.0858], ["Ga", 1.0, 0.5028, 0.0861], ["Ga", 0.2495, 0.752, 0.0877], ["Ga", 0.4933, 0.0056, 0.0886], ["Ga", 0.75, 0.2511, 0.0873], ["Ga", 0.5026, 0.5, 0.0876], ["Ga", 0.7516, 0.7474, 0.0872], ["As", 0.1312, 0.3851, 0.0402], ["As", 0.3732, 0.1254, 0.0412], ["As", 0.1265, 0.8814, 0.0451], ["As", 0.3861, 0.6327, 0.0447], ["As", 0.627, 0.3776, 0.0431], ["As", 0.8745, 0.1293, 0.0419], ["As", 0.6201, 0.8783, 0.0472], ["As", 0.8722, 0.6253, 0.0396], ["Ga", 0.9838, 0.2814, 0.0002], ["Ga", 0.2672, 0.98, 0.9984], ["Ga", 0.0167, 0.7477, 0.0013], ["Ga", 0.2451, 0.5371, 0.0007], ["Ga", 0.5154, 0.2392, 0.0007], ["Ga", 0.7147, 0.0196, 0.0043], ["Ga", 0.4871, 0.7796, 0.0002], ["Ga", 0.7664, 0.4747, 0.9962], ["La", 0.0346, 0.5791, 0.8218], ["Al", 0.2733, 0.5734, 0.4898], ["O", 0.2843, 0.6022, 0.6067], ["La", 0.2935, 0.2585, 0.6428], ["O", 0.5792, 0.9257, 0.7411], ["O", 0.8553, 0.6679, 0.583], ["Al", 0.7747, 0.6, 0.6245], ["La", 0.5941, 0.6606, 0.5193], ["O", 0.3426, 0.0623, 0.7167], ["O", 0.3734, 0.8718, 0.976], ["O", 0.4095, 0.3302, 0.5766], ["O", 0.495, 0.2326, 0.6628], ["O", 0.7265, 0.2805, 0.6979], ["La", 0.195, 0.4193, 0.8959], ["La", 0.8089, 0.4522, 0.8848], ["O", 0.6194, 0.3663, 0.8979], ["Al", 0.3169, 0.8761, 0.519], ["La", 0.9276, 0.8734, 0.8601], ["O", 0.6264, 0.1378, 0.9773], ["O", 0.8694, 0.6507, 0.8725], ["O", 0.5001, 0.1445, 0.8886], ["Al", 0.8383, 0.0754, 0.7665], ["La", 0.6807, 0.342, 0.5477], ["O", 0.1703, 0.8564, 0.7385], ["O", 0.1352, 0.647, 0.9863], ["O", 0.3853, 0.458, 0.6489], ["O", 0.9611, 0.1773, 0.7719], ["O", 0.9867, 0.05, 0.8944], ["O", 0.0631, 0.7832, 0.818], ["O", 0.9387, 0.5253, 0.7483], ["O", 0.8103, 0.755, 0.7322], ["O", 0.8598, 0.3585, 0.9717], ["O", 0.509, 0.8997, 0.8394], ["O", 0.5256, 0.4078, 0.7816], ["Al", 0.2874, 0.5795, 0.6612], ["O", 0.7275, 0.4514, 0.6142], ["Al", 0.6395, 0.5139, 0.7798], ["O", 0.5093, 0.5634, 0.5752], ["O", 0.185, 0.1889, 0.8842], ["O", 0.2783, 0.4713, 0.5364], ["La", 0.5271, 0.076, 0.6072], ["O", 0.7186, 0.1731, 0.7766], ["Al", 0.1276, 0.4456, 0.5561], ["O", 0.8226, 0.2461, 0.4909], ["La", 0.7122, 0.8752, 0.6795], ["O", 0.1721, 0.0114, 0.8043], ["O", 0.6567, 0.6843, 0.6438], ["La", 0.3857, 0.5261, 0.815], ["Al", 0.2655, 0.0878, 0.5455], ["O", 0.446, 0.3198, 0.9584], ["O", 0.4028, 0.8933, 0.4677], ["O", 0.0162, 0.3821, 0.5246], ["O", 0.3086, 0.5398, 0.9479], ["O", 0.7022, 0.5157, 0.7295], ["La", 0.048, 0.7804, 0.686], ["O", 0.7461, 0.4368, 0.8111], ["O", 0.6364, 0.0766, 0.4649], ["Al", 0.83, 0.6072, 0.7202], ["Al", 0.1765, 0.8568, 0.7925], ["Al", 0.977, 0.2405, 0.505], ["O", 0.4332, 0.5785, 0.4818], ["O", 0.0974, 0.9819, 0.6732], ["Al", 0.7948, 0.1556, 0.6743], ["O", 0.5191, 0.3541, 0.5021], ["O", 0.0291, 0.2104, 0.9519], ["La", 0.0065, 0.1992, 0.8418], ["La", 0.5332, 0.1339, 0.7298], ["O", 0.3154, 0.7802, 0.7997], ["La", 0.4732, 0.7531, 0.6124], ["Al", 0.3712, 0.3372, 0.5216], ["La", 0.1412, 0.088, 0.7294], ["O", 0.8443, 0.9637, 0.8034], ["O", 0.1892, 0.0037, 0.9505], ["Al", 0.3933, 0.7969, 0.8464], ["O", 0.6662, 0.1357, 0.5607], ["La", 0.6676, 0.8314, 0.798], ["O", 0.7665, 0.7581, 0.486], ["Al", 0.1882, 0.6992, 0.5809], ["La", 0.6114, 0.2556, 0.8287], ["La", 0.021, 0.4148, 0.6606], ["La", 0.8198, 0.1574, 0.9325], ["La", 0.2032, 0.7548, 0.9257], ["O", 0.0925, 0.5995, 0.5547], ["O", 0.8333, 0.0494, 0.7136], ["O", 0.5011, 0.9141, 0.6538], ["O", 0.6946, 0.0674, 0.6478], ["La", 0.3346, 0.0752, 0.8435], ["O", 0.8137, 0.2267, 0.8688], ["O", 0.0757, 0.1843, 0.4629], ["O", 0.744, 0.5173, 0.5173], ["O", 0.9402, 0.9692, 0.477], ["La", 0.5956, 0.4191, 0.6675], ["O", 0.3943, 0.0016, 0.5456], ["Al", 0.3825, 0.4841, 0.5894], ["O", 0.5643, 0.7475, 0.9503], ["O", 0.8913, 0.8654, 0.6414], ["La", 0.9191, 0.603, 0.5138], ["O", 0.0864, 0.7726, 0.6121], ["O", 0.2038, 0.4606, 0.8212], ["O", 0.3173, 0.3864, 0.4647], ["O", 0.919, 0.2125, 0.6491], ["O", 0.144, 0.5753, 0.6791], ["O", 0.9417, 0.8977, 0.5565], ["O", 0.4246, 0.6607, 0.871], ["O", 0.9985, 0.3956, 0.863], ["La", 0.0204, 0.0645, 0.617], ["O", 0.2805, 0.2108, 0.5115], ["La", 0.7339, 0.9768, 0.5244], ["Al", 0.9377, 0.7942, 0.5967], ["O", 0.3986, 0.3885, 0.8765], ["La", 0.3852, 0.8607, 0.7198], ["O", 0.1229, 0.5623, 0.4695], ["O", 0.6093, 0.8414, 0.5562], ["O", 0.7536, 0.9608, 0.9525], ["O", 0.1422, 0.6124, 0.884], ["O", 0.4582, 0.1579, 0.7961], ["O", 0.9944, 0.1261, 0.5416], ["La", 0.8403, 0.3453, 0.7534], ["Al", 0.0249, 0.9836, 0.5214], ["Al", 0.4852, 0.2889, 0.9081], ["O", 0.144, 0.2728, 0.6899], ["O", 0.7177, 0.549, 0.9482], ["O", 0.3155, 0.886, 0.8815], ["O", 0.5798, 0.6465, 0.7957], ["O", 0.2607, 0.7363, 0.4898], ["O", 0.22, 0.1188, 0.596], ["O", 0.1408, 0.3843, 0.6052], ["O", 0.1802, 0.9703, 0.5203], ["Al", 0.1105, 0.1061, 0.9236], ["O", 0.8746, 0.5871, 0.6677], ["O", 0.722, 0.8575, 0.8782], ["La", 0.5025, 0.5481, 0.9267], ["La", 0.7863, 0.7448, 0.9366], ["La", 0.5534, 0.9373, 0.9106], ["O", 0.3688, 0.7006, 0.6778], ["O", 0.9854, 0.7946, 0.9473], ["O", 0.3051, 0.788, 0.5641]]}, "structure_after_r2scan": {"lattice_angstrom": [[11.336, 0.0, 0.0], [0.0, 11.336, 0.0], [0.0, 0.0, 32.428]], "sites_fractional": [["Ga", 0.0111, 0.0308, 0.4328], ["Ga", 0.2317, 0.2237, 0.4526], ["Ga", 0.056, 0.503, 0.4219], ["Ga", 0.3003, 0.7766, 0.4363], ["Ga", 0.5041, 0.9927, 0.4395], ["Ga", 0.731, 0.1939, 0.4438], ["Ga", 0.4659, 0.4259, 0.4519], ["Ga", 0.7687, 0.7581, 0.4297], ["As", 0.1451, 0.3492, 0.3874], ["As", 0.3692, 0.1209, 0.4005], ["As", 0.137, 0.8822, 0.3977], ["As", 0.3868, 0.6173, 0.3938], ["As", 0.6214, 0.3582, 0.4033], ["As", 0.868, 0.1253, 0.3898], ["As", 0.6238, 0.8686, 0.3912], ["As", 0.889, 0.6173, 0.3931], ["Ga", 0.9965, 0.2504, 0.3477], ["Ga", 0.2532, 0.0018, 0.3507], ["Ga", 0.0105, 0.7585, 0.3505], ["Ga", 0.2548, 0.5056, 0.349], ["Ga", 0.4957, 0.2477, 0.3536], ["Ga", 0.748, 0.9967, 0.3481], ["Ga", 0.4947, 0.7424, 0.3481], ["Ga", 0.7423, 0.4907, 0.3528], ["As", 0.125, 0.125, 0.3059], ["As", 0.375, 0.375, 0.3059], ["As", 0.125, 0.625, 0.3059], ["As", 0.375, 0.875, 0.3059], ["As", 0.625, 0.125, 0.3059], ["As", 0.875, 0.375, 0.3059], ["As", 0.625, 0.625, 0.3059], ["As", 0.875, 0.875, 0.3059], ["Ga", 0.0, 0.0, 0.2622], ["Ga", 0.25, 0.25, 0.2622], ["Ga", 0.0, 0.5, 0.2622], ["Ga", 0.25, 0.75, 0.2622], ["Ga", 0.5, 0.0, 0.2622], ["Ga", 0.75, 0.25, 0.2622], ["Ga", 0.5, 0.5, 0.2622], ["Ga", 0.75, 0.75, 0.2622], ["As", 0.125, 0.375, 0.2185], ["As", 0.375, 0.125, 0.2185], ["As", 0.125, 0.875, 0.2185], ["As", 0.375, 0.625, 0.2185], ["As", 0.625, 0.375, 0.2185], ["As", 0.875, 0.125, 0.2185], ["As", 0.625, 0.875, 0.2185], ["As", 0.875, 0.625, 0.2185], ["Ga", 0.0, 0.25, 0.1748], ["Ga", 0.25, 0.0, 0.1748], ["Ga", 0.0, 0.75, 0.1748], ["Ga", 0.25, 0.5, 0.1748], ["Ga", 0.5, 0.25, 0.1748], ["Ga", 0.75, 0.0, 0.1748], ["Ga", 0.5, 0.75, 0.1748], ["Ga", 0.75, 0.5, 0.1748], ["As", 0.125, 0.125, 0.1311], ["As", 0.375, 0.375, 0.1311], ["As", 0.125, 0.625, 0.1311], ["As", 0.375, 0.875, 0.1311], ["As", 0.625, 0.125, 0.1311], ["As", 0.875, 0.375, 0.1311], ["As", 0.625, 0.625, 0.1311], ["As", 0.875, 0.875, 0.1311], ["Ga", 0.0005, 0.0015, 0.0869], ["Ga", 0.2497, 0.2489, 0.0861], ["Ga", 0.9992, 0.5025, 0.0859], ["Ga", 0.2488, 0.7517, 0.0869], ["Ga", 0.4919, 0.0063, 0.089], ["Ga", 0.751, 0.2505, 0.0876], ["Ga", 0.5033, 0.4992, 0.0873], ["Ga", 0.7522, 0.7457, 0.0878], ["As", 0.1275, 0.378, 0.0412], ["As", 0.3734, 0.1254, 0.0413], ["As", 0.1281, 0.8813, 0.0431], ["As", 0.3818, 0.627, 0.0438], ["As", 0.6282, 0.3749, 0.0432], ["As", 0.8738, 0.1263, 0.0429], ["As", 0.6155, 0.8723, 0.05], ["As", 0.8687, 0.6228, 0.0399], ["Ga", 0.983, 0.2745, 0.9997], ["Ga", 0.2726, 0.98, 0.9966], ["Ga", 0.013, 0.744, 0.0018], ["Ga", 0.238, 0.5256, 0.0011], ["Ga", 0.5183, 0.2362, 0.0005], ["Ga", 0.7127, 0.0141, 0.0089], ["Ga", 0.4863, 0.774, 0.0014], ["Ga", 0.7674, 0.4693, 0.9953], ["La", 0.0298, 0.5553, 0.8135], ["Al", 0.2652, 0.567, 0.4918], ["O", 0.2873, 0.5847, 0.6071], ["La", 0.2986, 0.2313, 0.6402], ["O", 0.578, 0.9045, 0.7463], ["O", 0.8595, 0.6414, 0.5822], ["Al", 0.7744, 0.567, 0.6206], ["La", 0.59, 0.6415, 0.5162], ["O", 0.3514, 0.0379, 0.7134], ["O", 0.3883, 0.8806, 0.9756], ["O", 0.4063, 0.3109, 0.5741], ["O", 0.501, 0.2062, 0.658], ["O", 0.7106, 0.2503, 0.6996], ["La", 0.1844, 0.4049, 0.8916], ["La", 0.8052, 0.4442, 0.8835], ["O", 0.6062, 0.3763, 0.8927], ["Al", 0.3161, 0.863, 0.5196], ["La", 0.9436, 0.8454, 0.8577], ["O", 0.6211, 0.124, 0.9781], ["O", 0.8547, 0.6533, 0.8693], ["O", 0.4968, 0.1422, 0.8905], ["Al", 0.8322, 0.0469, 0.7677], ["La", 0.6755, 0.3222, 0.5439], ["O", 0.1843, 0.8384, 0.7364], ["O", 0.1282, 0.6375, 0.99], ["O", 0.3874, 0.4339, 0.6473], ["O", 0.9573, 0.1463, 0.7701], ["O", 0.9832, 0.034, 0.8955], ["O", 0.0636, 0.7584, 0.8097], ["O", 0.9467, 0.4861, 0.7419], ["O", 0.859, 0.7245, 0.7185], ["O", 0.86, 0.3516, 0.9719], ["O", 0.4792, 0.8935, 0.8534], ["O", 0.5294, 0.4002, 0.7823], ["Al", 0.2956, 0.5588, 0.6613], ["O", 0.713, 0.4244, 0.6089], ["Al", 0.6465, 0.5036, 0.7802], ["O", 0.5048, 0.5455, 0.572], ["O", 0.1713, 0.1798, 0.8802], ["O", 0.2761, 0.4547, 0.5354], ["La", 0.5384, 0.0516, 0.6064], ["O", 0.7188, 0.149, 0.7812], ["Al", 0.1263, 0.4289, 0.5567], ["O", 0.8229, 0.2359, 0.4889], ["La", 0.7206, 0.85, 0.6792], ["O", 0.1773, 0.9925, 0.8013], ["O", 0.6641, 0.6574, 0.642], ["La", 0.3892, 0.5201, 0.8149], ["Al", 0.2582, 0.0718, 0.5453], ["O", 0.4558, 0.3234, 0.9584], ["O", 0.4027, 0.8836, 0.4671], ["O", 0.0177, 0.3621, 0.5253], ["O", 0.2921, 0.5249, 0.9472], ["O", 0.7062, 0.5028, 0.7294], ["La", 0.05, 0.7657, 0.6866], ["O", 0.7538, 0.4232, 0.8098], ["O", 0.6365, 0.0666, 0.4631], ["Al", 0.8409, 0.5737, 0.7141], ["Al", 0.185, 0.837, 0.7908], ["Al", 0.9748, 0.2231, 0.5049], ["O", 0.4223, 0.5641, 0.4801], ["O", 0.0873, 0.9689, 0.6737], ["Al", 0.7909, 0.133, 0.6758], ["O", 0.5132, 0.3386, 0.4994], ["O", 0.0288, 0.2018, 0.9516], ["La", 0.9885, 0.1796, 0.8406], ["La", 0.5344, 0.1095, 0.7309], ["O", 0.3258, 0.7614, 0.7987], ["La", 0.481, 0.7284, 0.612], ["Al", 0.3661, 0.3201, 0.5197], ["La", 0.1505, 0.0696, 0.729], ["O", 0.8383, 0.9343, 0.8043], ["O", 0.2069, 0.0135, 0.9478], ["Al", 0.3674, 0.7852, 0.8507], ["O", 0.6667, 0.1151, 0.557], ["La", 0.6444, 0.8301, 0.8114], ["O", 0.7621, 0.7451, 0.4842], ["Al", 0.1915, 0.6817, 0.5811], ["La", 0.6052, 0.2442, 0.8292], ["La", 0.0386, 0.3946, 0.6669], ["La", 0.8246, 0.136, 0.9342], ["La", 0.191, 0.7237, 0.9246], ["O", 0.0986, 0.5846, 0.5524], ["O", 0.81, 0.0236, 0.7154], ["O", 0.5168, 0.8893, 0.6542], ["O", 0.7167, 0.0418, 0.6416], ["La", 0.3261, 0.0611, 0.8456], ["O", 0.8027, 0.2167, 0.8729], ["O", 0.0721, 0.1699, 0.4618], ["O", 0.7427, 0.5021, 0.5145], ["O", 0.9389, 0.9485, 0.4741], ["La", 0.5947, 0.3964, 0.6657], ["O", 0.3885, 0.9884, 0.5465], ["Al", 0.3804, 0.4638, 0.5879], ["O", 0.5626, 0.7367, 0.9523], ["O", 0.8916, 0.8484, 0.6378], ["La", 0.9172, 0.5894, 0.5129], ["O", 0.0878, 0.7512, 0.612], ["O", 0.2035, 0.4604, 0.8176], ["O", 0.3133, 0.3656, 0.463], ["O", 0.923, 0.1962, 0.6587], ["O", 0.1557, 0.562, 0.682], ["O", 0.9426, 0.8653, 0.5524], ["O", 0.4013, 0.6508, 0.8753], ["O", 0.9903, 0.3783, 0.8558], ["La", 0.0051, 0.0467, 0.6178], ["O", 0.2747, 0.1933, 0.5107], ["La", 0.7349, 0.9545, 0.5221], ["Al", 0.9404, 0.7702, 0.5952], ["O", 0.3843, 0.3753, 0.8754], ["La", 0.3938, 0.8352, 0.7194], ["O", 0.1199, 0.5533, 0.4685], ["O", 0.6078, 0.8213, 0.5539], ["O", 0.7526, 0.947, 0.9588], ["O", 0.1122, 0.5931, 0.8835], ["O", 0.4555, 0.1368, 0.7977], ["O", 0.9823, 0.1021, 0.5396], ["La", 0.8331, 0.3169, 0.7521], ["Al", 0.0217, 0.9611, 0.5196], ["Al", 0.4799, 0.2886, 0.907], ["O", 0.1677, 0.253, 0.6925], ["O", 0.7173, 0.5405, 0.9472], ["O", 0.2487, 0.8592, 0.873], ["O", 0.5907, 0.6351, 0.7996], ["O", 0.2579, 0.7282, 0.489], ["O", 0.203, 0.1004, 0.5945], ["O", 0.1447, 0.3705, 0.606], ["O", 0.1773, 0.9543, 0.5188], ["Al", 0.1079, 0.098, 0.922], ["O", 0.8701, 0.5313, 0.6625], ["O", 0.7126, 0.8678, 0.8822], ["La", 0.4945, 0.5413, 0.9294], ["La", 0.7809, 0.74, 0.9353], ["La", 0.5532, 0.9465, 0.9208], ["O", 0.3888, 0.6703, 0.6783], ["O", 0.9829, 0.7823, 0.9469], ["O", 0.3081, 0.7695, 0.5634]]}, "definitions": "The barrier for holes is the channel's valence edge less the insulator's, and that for electrons is the insulator's conduction edge less the channel's. By our own rule, the glass's valence edge passes over one filled level for every 20 anions, which in oxides usually puts it 0.2 to 0.7 eV under the highest, and with nitrogen can put it further. Its conduction edge passes over up to as many empty levels that are spread over fewer than ten atoms.", "run_times": ["r²SCAN and HSE06 on the channel's crystal in our DFT code (8 atoms): 46 s on 16 vCPUs (Intel Xeon).", "melt, quench and vibrations of the glass with PET-MAD, 6 runs (100 atoms): 806 to 864 s each on 4 vCPUs (Intel Xeon).", "r²SCAN relaxation of the glass in our DFT code, 6 runs (100 atoms): 93 to 363 s each on 16 vCPUs (AMD EPYC, Intel Xeon).", "levels of the glass in our DFT code, once with HSE06 and twice with dielectric-dependent PBE0, 6 runs (100 atoms): 216 to 385 s each on 16 vCPUs (AMD EPYC).", "melt and quench of the insulator on the channel with PET-MAD, 10 runs (225 atoms): 512 to 1,559 s each on 16 vCPUs (AMD EPYC, Intel Xeon).", "r²SCAN relaxation of the stack in our DFT code, 10 runs (225 atoms): 307 to 963 s each on 16 vCPUs (AMD EPYC, Intel Xeon)."]}